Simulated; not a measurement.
{"formula": "MgCdS2", "space_group": "P4/mmm", "property": "Bader charges", "method": {"name": "r²SCAN, with Bader's analysis of the density", "program": "our DFT code", "known_error": "In our tests on over 100 crystals, our DFT code's and VASP's mean charges of an element differed by 0.01 e in the median, and by about 0.3 e at most, in perchlorates, where our DFT code's match a calculation with all the electrons."}, "notes": ["Sites are numbered by element in the order of the structure's list, and are given only where an element's atoms differ by 0.05 e or more.", "A Bader charge is not an oxidation state: in a salt it's usually smaller, and in an alloy it also counts how the atoms share the space.", "Our own script averages the atoms' charges, and gives any maximum of the density on a bond between two like atoms of a non-metal or metalloid to those atoms."], "caution": "The crystal's structure or ground state is in some doubt; see the notes after the results.", "structure": {"cell": {"a": 3.782, "c": 5.355}, "sites": [["Mg", "1a", 0, 0, 0], ["Cd", "1d", 0.5, 0.5, 0.5], ["S", "1b", 0, 0, 0.5], ["S", "1c", 0.5, 0.5, 0]], "relaxed_in": "r²SCAN", "starting_structure": "a calculated one from the Materials Project"}, "values": {"mean_charges_e": {"Mg": 1.71, "Cd": 1.02, "S": -1.37}, "charges_of_unlike_sites_e": {"S1": -1.25, "S2": -1.48}, "mean_basin_volumes_Å3": {"Mg": 6.1, "Cd": 15.6, "S": 27.4}}, "ground_state": {"method": "r²SCAN", "program": "our DFT code", "energy_above_hull_meV_per_atom": 69, "magnetic_order": "none"}, "notes_on_the_results": {"notes": ["The remaining notes are on the crystal's structure and ground state.", "Another structure of this formula, one built by analogy in space group P-4m2, lies 51 meV per atom below the crystal.", "At its size, the gap in r²SCAN is typically 20 to 40% too narrow, by our tests, and can be under half the real one."]}, "run_times": {"this_property": ["Our DFT code, r²SCAN single point with Bader charges (4 atoms, 490 k-points): 11 s on 4 vCPUs (Intel Xeon)."]}}